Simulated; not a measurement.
{"series": "recombinative desorption, as the reaction changes (crystal: Si; face: (001)-2×1; cover of the other sites: H; site: the two atoms of one dimer; top layers: with its top two layers of Ge)", "what_changes": "the reaction", "about": "These values are gathered from the members' own records, and the series may have further members that aren't given here. A pair of members is compared in the methods that have both. The methods disagree on it if two put it in opposite orders, each by more than any stated margin, and it's otherwise too close to tell if one is within that margin. Signs are counted likewise. A percentage is null where the mean size is within the margin. Agreement between methods doesn't show that they're right.", "quantities": [{"quantity": "the barrier from the lowest earlier minimum on the surface to the saddle, in eV", "methods_and_checks": ["Plane-wave PAW DFT on slabs in the DFT code, with no zero-point terms. A learned potential proposed the structures, r²SCAN+rVV10 converged them, and any other method is a single point on those. This sort of step missed our check against measurements. Against 6 measured barriers to the desorption of H₂ from Si, Ge and diamond, and of HCl and HBr from Ge, with zero-point terms added and the lowest of our mechanisms for each, r²SCAN+rVV10 was off by 0.33 eV on average (15% of their mean size), and too high in 4. On the same structures the error was 0.34 eV (15%) in HSE06-D3(BJ), 0.43 eV (19%) in rev-vdW-DF2, 0.49 eV (21%) in RPBE. Of 8 differences over 0.3 eV between those cases, r²SCAN+rVV10 had the right sign in 8, and was off by 0.63 eV (39%) on average. Most of the references rest on desorption peaks with an assumed prefactor, and are uncertain by about 15%. The largest misses, on diamond, are each for one mechanism. RPBE has no dispersion term, so can put a state that dispersion binds, as it does a large adsorbed molecule, far too high. The methods' agreement is therefore also counted without it. A value “on a cluster” is a hybrid's on the slab, corrected to the named method on a cluster that is cut from it, and so isn't independent of that hybrid's."], "members": [{"member": "Cl* + H* → HCl(g), at the two atoms of one dimer (Ge–Cl and Ge–H)", "r²SCAN+rVV10": 1.83, "HSE06-D3(BJ)": 1.82, "rev-vdW-DF2": 1.53, "RPBE": 1.55, "ωB97M-V on a cluster": 2.01}, {"member": "H* + H* → H₂(g), at the two atoms of one dimer (Ge–H and Ge–H)", "note": "Its own record lists a doubt.", "r²SCAN+rVV10": 2.26, "HSE06-D3(BJ)": 2.28, "rev-vdW-DF2": 2.0, "RPBE": 2.04, "ωB97M-V on a cluster": 2.53}], "agreement": {"margin": 0.03, "all methods but RPBE and ωB97M-V on a cluster": {"on_each_member's_sign": {"agree": 2, "disagree": 0}, "on_each_pair's_order": {"agree": 1, "disagree": 0}}, "all methods": {"on_each_member's_sign": {"agree": 2, "disagree": 0}, "on_each_pair's_order": {"agree": 1, "disagree": 0}}, "HSE06-D3(BJ) against r²SCAN+rVV10": {"on_each_member's_sign": {"agree": 2, "disagree": 0}, "on_each_pair's_order": {"agree": 1, "disagree": 0}, "mean_difference": 0.005, "mean_absolute_difference_as_percent_of_the_mean_size": 0.7, "mean_absolute_difference_in_changes_between_members_as_percent_of_their_mean_size": 7.0}, "rev-vdW-DF2 against r²SCAN+rVV10": {"on_each_member's_sign": {"agree": 2, "disagree": 0}, "on_each_pair's_order": {"agree": 1, "disagree": 0}, "mean_difference": -0.28, "mean_absolute_difference_as_percent_of_the_mean_size": 13.7, "mean_absolute_difference_in_changes_between_members_as_percent_of_their_mean_size": 9.3}, "RPBE against r²SCAN+rVV10": {"on_each_member's_sign": {"agree": 2, "disagree": 0}, "on_each_pair's_order": {"agree": 1, "disagree": 0}, "mean_difference": -0.25, "mean_absolute_difference_as_percent_of_the_mean_size": 12.2, "mean_absolute_difference_in_changes_between_members_as_percent_of_their_mean_size": 14.0}, "ωB97M-V on a cluster against r²SCAN+rVV10": {"on_each_member's_sign": {"agree": 2, "disagree": 0}, "on_each_pair's_order": {"agree": 1, "disagree": 0}, "mean_difference": 0.225, "mean_absolute_difference_as_percent_of_the_mean_size": 11.0, "mean_absolute_difference_in_changes_between_members_as_percent_of_their_mean_size": 20.9}}}, {"quantity": "the largest rise on the whole way from the reactants to the products, any desorption included, in eV", "methods_and_checks": ["Plane-wave PAW DFT on slabs in the DFT code, with no zero-point terms. A learned potential proposed the structures, r²SCAN+rVV10 converged them, and any other method is a single point on those. This sort of step missed our check against measurements. Against 6 measured barriers to the desorption of H₂ from Si, Ge and diamond, and of HCl and HBr from Ge, with zero-point terms added and the lowest of our mechanisms for each, r²SCAN+rVV10 was off by 0.33 eV on average (15% of their mean size), and too high in 4. On the same structures the error was 0.34 eV (15%) in HSE06-D3(BJ), 0.43 eV (19%) in rev-vdW-DF2, 0.49 eV (21%) in RPBE. Of 8 differences over 0.3 eV between those cases, r²SCAN+rVV10 had the right sign in 8, and was off by 0.63 eV (39%) on average. Most of the references rest on desorption peaks with an assumed prefactor, and are uncertain by about 15%. The largest misses, on diamond, are each for one mechanism. RPBE has no dispersion term, so can put a state that dispersion binds, as it does a large adsorbed molecule, far too high. The methods' agreement is therefore also counted without it. A value “on a cluster” is a hybrid's on the slab, corrected to the named method on a cluster that is cut from it, and so isn't independent of that hybrid's."], "members": [{"member": "Cl* + H* → HCl(g), at the two atoms of one dimer (Ge–Cl and Ge–H)", "r²SCAN+rVV10": 2.13, "HSE06-D3(BJ)": 2.1, "rev-vdW-DF2": 1.73, "RPBE": 1.55, "ωB97M-V on a cluster": 2.16}, {"member": "H* + H* → H₂(g), at the two atoms of one dimer (Ge–H and Ge–H)", "note": "Its own record lists a doubt.", "r²SCAN+rVV10": 2.26, "HSE06-D3(BJ)": 2.28, "rev-vdW-DF2": 2.0, "RPBE": 2.04, "ωB97M-V on a cluster": 2.53}], "agreement": {"margin": 0.03, "all methods but RPBE and ωB97M-V on a cluster": {"on_each_member's_sign": {"agree": 2, "disagree": 0}, "on_each_pair's_order": {"agree": 1, "disagree": 0}}, "all methods": {"on_each_member's_sign": {"agree": 2, "disagree": 0}, "on_each_pair's_order": {"agree": 1, "disagree": 0}}, "HSE06-D3(BJ) against r²SCAN+rVV10": {"on_each_member's_sign": {"agree": 2, "disagree": 0}, "on_each_pair's_order": {"agree": 1, "disagree": 0}, "mean_difference": -0.005, "mean_absolute_difference_as_percent_of_the_mean_size": 1.1, "mean_absolute_difference_in_changes_between_members_as_percent_of_their_mean_size": 38.5}, "rev-vdW-DF2 against r²SCAN+rVV10": {"on_each_member's_sign": {"agree": 2, "disagree": 0}, "on_each_pair's_order": {"agree": 1, "disagree": 0}, "mean_difference": -0.33, "mean_absolute_difference_as_percent_of_the_mean_size": 15.0, "mean_absolute_difference_in_changes_between_members_as_percent_of_their_mean_size": 107.7}, "RPBE against r²SCAN+rVV10": {"on_each_member's_sign": {"agree": 2, "disagree": 0}, "on_each_pair's_order": {"agree": 1, "disagree": 0}, "mean_difference": -0.4, "mean_absolute_difference_as_percent_of_the_mean_size": 18.2, "mean_absolute_difference_in_changes_between_members_as_percent_of_their_mean_size": 276.9}, "ωB97M-V on a cluster against r²SCAN+rVV10": {"on_each_member's_sign": {"agree": 2, "disagree": 0}, "on_each_pair's_order": {"agree": 1, "disagree": 0}, "mean_difference": 0.15, "mean_absolute_difference_as_percent_of_the_mean_size": 6.8, "mean_absolute_difference_in_changes_between_members_as_percent_of_their_mean_size": 184.6}}}, {"quantity": "the reaction energy, in eV", "methods_and_checks": ["Plane-wave PAW DFT on slabs in the DFT code, with no zero-point terms. A learned potential proposed the structures, r²SCAN+rVV10 converged them, and any other method is a single point on those. This sort of step missed our check against measurements. Against 6 measured barriers to the desorption of H₂ from Si, Ge and diamond, and of HCl and HBr from Ge, with zero-point terms added and the lowest of our mechanisms for each, r²SCAN+rVV10 was off by 0.33 eV on average (15% of their mean size), and too high in 4. On the same structures the error was 0.34 eV (15%) in HSE06-D3(BJ), 0.43 eV (19%) in rev-vdW-DF2, 0.49 eV (21%) in RPBE. Of 8 differences over 0.3 eV between those cases, r²SCAN+rVV10 had the right sign in 8, and was off by 0.63 eV (39%) on average. Most of the references rest on desorption peaks with an assumed prefactor, and are uncertain by about 15%. The largest misses, on diamond, are each for one mechanism. RPBE has no dispersion term, so can put a state that dispersion binds, as it does a large adsorbed molecule, far too high. The methods' agreement is therefore also counted without it. A value “on a cluster” is a hybrid's on the slab, corrected to the named method on a cluster that is cut from it, and so isn't independent of that hybrid's."], "members": [{"member": "Cl* + H* → HCl(g), at the two atoms of one dimer (Ge–Cl and Ge–H)", "r²SCAN+rVV10": 2.13, "HSE06-D3(BJ)": 2.1, "rev-vdW-DF2": 1.73, "RPBE": 1.42, "ωB97M-V on a cluster": 2.16}, {"member": "H* + H* → H₂(g), at the two atoms of one dimer (Ge–H and Ge–H)", "note": "Its own record lists a doubt.", "r²SCAN+rVV10": 1.43, "HSE06-D3(BJ)": 1.43, "rev-vdW-DF2": 1.01, "RPBE": 0.87, "ωB97M-V on a cluster": 1.51}], "agreement": {"margin": 0.03, "all methods but RPBE and ωB97M-V on a cluster": {"on_each_member's_sign": {"agree": 2, "disagree": 0}, "on_each_pair's_order": {"agree": 1, "disagree": 0}}, "all methods": {"on_each_member's_sign": {"agree": 2, "disagree": 0}, "on_each_pair's_order": {"agree": 1, "disagree": 0}}, "HSE06-D3(BJ) against r²SCAN+rVV10": {"on_each_member's_sign": {"agree": 2, "disagree": 0}, "on_each_pair's_order": {"agree": 1, "disagree": 0}, "mean_difference": -0.015, "mean_absolute_difference_as_percent_of_the_mean_size": 0.8, "mean_absolute_difference_in_changes_between_members_as_percent_of_their_mean_size": 4.3}, "rev-vdW-DF2 against r²SCAN+rVV10": {"on_each_member's_sign": {"agree": 2, "disagree": 0}, "on_each_pair's_order": {"agree": 1, "disagree": 0}, "mean_difference": -0.41, "mean_absolute_difference_as_percent_of_the_mean_size": 23.0, "mean_absolute_difference_in_changes_between_members_as_percent_of_their_mean_size": 2.9}, "RPBE against r²SCAN+rVV10": {"on_each_member's_sign": {"agree": 2, "disagree": 0}, "on_each_pair's_order": {"agree": 1, "disagree": 0}, "mean_difference": -0.635, "mean_absolute_difference_as_percent_of_the_mean_size": 35.7, "mean_absolute_difference_in_changes_between_members_as_percent_of_their_mean_size": 21.4}, "ωB97M-V on a cluster against r²SCAN+rVV10": {"on_each_member's_sign": {"agree": 2, "disagree": 0}, "on_each_pair's_order": {"agree": 1, "disagree": 0}, "mean_difference": 0.055, "mean_absolute_difference_as_percent_of_the_mean_size": 3.1, "mean_absolute_difference_in_changes_between_members_as_percent_of_their_mean_size": 7.1}}}]}